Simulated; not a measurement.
{"material": "amorphous Y₂O₃ on GaSb", "family": "amorphous insulators on silicon, germanium and other cubic channels", "design": {"channel": "GaSb", "host": "Y", "guest": "Y", "share": 0.4, "nitrogen": 0}, "what": "one periodic stack of amorphous Y₂O₃ and GaSb(001), with two interfaces", "formula": "Ga48Y60O102Sb40", "method": "A stack is periodic, with two abrupt interfaces on GaSb(001), and has no native oxide, interlayer, hydrogen or fixed charge. Both of the channel's faces end in Ga. The insulator has just enough extra anions to take the electrons of the faces' cut bonds. The insulator was melted and quenched between the faces by the learned potential PET-MAD, with every mass set to 25 u, under restraints that keep the channel whole, its back bonds free of anions, the anions apart and the film unpolarised. Then r²SCAN relaxed it for up to about eight steps at one k-point, with the channel's inner planes held, and lined up the two sides by the potentials at their atoms. The insulator's edges are medians over 6 cells of the glass alone, which PET-MAD quenched and r²SCAN relaxed. They are from PBE0 with 1/ε∞ of exact exchange, in one snapshot of PET-MAD's zero-point and 300 K vibrations. The channel's edges are HSE06's at r²SCAN's lattice, with the valence edge raised as spin–orbit coupling raises r²SCAN's. The code is our DFT code, but for the channel's lattice and spin–orbit shift and the glass's ε∞, which are VASP's.", "check_against_measurements": {"summary": "This method failed its check, against internal photoemission from one group on 12 channels and photoemission from seven groups on silicon. Between channels, a change in the insulator's conduction edge over the channel's valence edge was 0.68 eV off (root mean square), where 0.5 was allowed and predicting no change gives 0.70. A change of insulator was 0.69 eV off for electrons, against 0.64, and 0.87 for holes, against 0.92. Without silica, both were about twice as far off as predicting no change. Against internal photoemission, the conduction edges of insulators other than silica lay 0.5 eV too low on silicon, on average, and 0.5 eV too high on germanium. Barriers for holes were 0.7 eV too high on average, and Al₂O₃'s and HfO₂'s on silicon 0.9 to 2.3 eV too high. Nine of the alloy channels weren't compared, SiGe among them. The channel's gap, which the barrier for electrons subtracts, is unchecked, as are the density, the permittivity and the bonds.", "properties": {}}, "caveats": ["The potential feels no long-range field, and it sets where the ions near the interface end up, and so the interface's dipole. Melting eight pairs again in r²SCAN moved their mean barriers by up to 0.7 eV, and the standard errors leave that out.", "A stack has a gap if r²SCAN gives it over 0.3 eV at its one k-point. The others are averaged in, and the mean is unsound if they are the majority.", "By our own rule, a cell is partly crystallised if its cations' strongest Bragg peak is over half a perfect crystal's. Glassy ones have 0.15 to 0.4 of it, and some lie between.", "The hybrid's gaps of these glasses can miss those of real films by about 2 eV either way. Silica's is 9.9 eV against a measured 8.9 (Afanas'ev and Stesmans, 2000)."], "this_stack": {"electron_barrier_ev": 1.779, "hole_barrier_ev": 3.167, "r2scan_gap_at_one_k_point_ev": 0.971}, "mean_of_all_stacks": {"electron_barrier_ev": 1.888, "hole_barrier_ev": 3.059, "percent_with_a_gap": 90.0}, "partly_crystallised": false, "strongest_bragg_peak_of_the_cations": 0.3, "mean_atom_of_the_channel_faces": {"bonds_to_insulator_anions": 2.062, "bonds_to_insulator_cations": 0.0, "bonds_along_the_face": 0.0, "share_with_under_four_bonds": 0.0}, "largest_force_left_ev_angstrom": 0.313, "quench_ps": 13.8, "structure_from_learned_potential": {"lattice_angstrom": [[12.272, 0.0, 0.0], [0.0, 12.272, 0.0], [0.0, 0.0, 33.339]], "sites_fractional": [["Ga", 0.9871, 0.0111, 0.4589], ["Ga", 0.3133, 0.2786, 0.4666], ["Ga", 0.0273, 0.5163, 0.4679], ["Ga", 0.2017, 0.745, 0.4679], ["Ga", 0.55, 0.0758, 0.4619], ["Ga", 0.7294, 0.2764, 0.4566], ["Ga", 0.4916, 0.4988, 0.4642], ["Ga", 0.806, 0.8055, 0.4672], ["Sb", 0.1389, 0.3728, 0.4229], ["Sb", 0.3885, 0.1355, 0.414], ["Sb", 0.1189, 0.8843, 0.4143], ["Sb", 0.3692, 0.6431, 0.4236], ["Sb", 0.6124, 0.3931, 0.4086], ["Sb", 0.8686, 0.145, 0.4161], ["Sb", 0.642, 0.8954, 0.4208], ["Sb", 0.8812, 0.6314, 0.4198], ["Ga", 0.0076, 0.2583, 0.3711], ["Ga", 0.2526, 0.0018, 0.3692], ["Ga", 0.0022, 0.7529, 0.3685], ["Ga", 0.2549, 0.5066, 0.3732], ["Ga", 0.5033, 0.2558, 0.3651], ["Ga", 0.7577, 0.0095, 0.3685], ["Ga", 0.502, 0.7553, 0.3729], ["Ga", 0.7551, 0.5088, 0.3686], ["Sb", 0.125, 0.125, 0.3221], ["Sb", 0.375, 0.375, 0.3221], ["Sb", 0.125, 0.625, 0.3221], ["Sb", 0.375, 0.875, 0.3221], ["Sb", 0.625, 0.125, 0.3221], ["Sb", 0.875, 0.375, 0.3221], ["Sb", 0.625, 0.625, 0.3221], ["Sb", 0.875, 0.875, 0.3221], ["Ga", 0.0, 0.0, 0.2761], ["Ga", 0.25, 0.25, 0.2761], ["Ga", 0.0, 0.5, 0.2761], ["Ga", 0.25, 0.75, 0.2761], ["Ga", 0.5, 0.0, 0.2761], ["Ga", 0.75, 0.25, 0.2761], ["Ga", 0.5, 0.5, 0.2761], ["Ga", 0.75, 0.75, 0.2761], ["Sb", 0.125, 0.375, 0.2301], ["Sb", 0.375, 0.125, 0.2301], ["Sb", 0.125, 0.875, 0.2301], ["Sb", 0.375, 0.625, 0.2301], ["Sb", 0.625, 0.375, 0.2301], ["Sb", 0.875, 0.125, 0.2301], ["Sb", 0.625, 0.875, 0.2301], ["Sb", 0.875, 0.625, 0.2301], ["Ga", 0.0, 0.25, 0.1841], ["Ga", 0.25, 0.0, 0.1841], ["Ga", 0.0, 0.75, 0.1841], ["Ga", 0.25, 0.5, 0.1841], ["Ga", 0.5, 0.25, 0.1841], ["Ga", 0.75, 0.0, 0.1841], ["Ga", 0.5, 0.75, 0.1841], ["Ga", 0.75, 0.5, 0.1841], ["Sb", 0.125, 0.125, 0.138], ["Sb", 0.375, 0.375, 0.138], ["Sb", 0.125, 0.625, 0.138], ["Sb", 0.375, 0.875, 0.138], ["Sb", 0.625, 0.125, 0.138], ["Sb", 0.875, 0.375, 0.138], ["Sb", 0.625, 0.625, 0.138], ["Sb", 0.875, 0.875, 0.138], ["Ga", 0.0012, 0.9994, 0.0921], ["Ga", 0.2582, 0.2473, 0.0908], ["Ga", 0.0022, 0.4944, 0.0903], ["Ga", 0.2445, 0.7491, 0.0905], ["Ga", 0.5047, 0.9927, 0.0922], ["Ga", 0.759, 0.2466, 0.09], ["Ga", 0.502, 0.4967, 0.0894], ["Ga", 0.7459, 0.7444, 0.0893], ["Sb", 0.1371, 0.3721, 0.043], ["Sb", 0.3897, 0.1199, 0.045], ["Sb", 0.1141, 0.8711, 0.0444], ["Sb", 0.3623, 0.6154, 0.0423], ["Sb", 0.6314, 0.3669, 0.0413], ["Sb", 0.8923, 0.1274, 0.0424], ["Sb", 0.6062, 0.8581, 0.0428], ["Sb", 0.8676, 0.6088, 0.0429], ["Ga", 0.082, 0.2062, 0.9958], ["Ga", 0.2536, 0.9954, 0.0036], ["Ga", 0.9528, 0.7687, 0.0017], ["Ga", 0.2539, 0.4905, 0.9879], ["Ga", 0.5617, 0.1921, 0.9998], ["Ga", 0.7555, 0.9833, 0.0101], ["Ga", 0.4256, 0.7712, 0.9942], ["Ga", 0.7522, 0.4837, 0.9891], ["O", 0.7924, 0.7097, 0.8834], ["O", 0.1319, 0.6885, 0.6963], ["O", 0.9072, 0.431, 0.6329], ["Y", 0.3095, 0.4125, 0.5507], ["O", 0.3076, 0.3947, 0.6185], ["O", 0.8409, 0.8701, 0.9873], ["O", 0.7974, 0.3852, 0.948], ["Y", 0.3011, 0.7756, 0.5653], ["O", 0.5885, 0.3356, 0.6656], ["Y", 0.6238, 0.7194, 0.9187], ["O", 0.021, 0.2108, 0.6013], ["O", 0.3823, 0.4051, 0.4853], ["O", 0.7504, 0.9698, 0.9074], ["Y", 0.7623, 0.5652, 0.7334], ["Y", 0.5985, 0.5336, 0.8223], ["Y", 0.5733, 0.8227, 0.7436], ["O", 0.725, 0.4375, 0.8628], ["O", 0.9835, 0.7311, 0.9493], ["Y", 0.8163, 0.8423, 0.6922], ["O", 0.4776, 0.0032, 0.7784], ["O", 0.2863, 0.3699, 0.9555], ["Y", 0.5766, 0.1649, 0.7997], ["Y", 0.3759, 0.5625, 0.7562], ["Y", 0.5535, 0.6241, 0.6738], ["Y", 0.2866, 0.5676, 0.6346], ["Y", 0.25, 0.004, 0.6318], ["O", 0.3988, 0.0566, 0.9106], ["Y", 0.8193, 0.7486, 0.8189], ["Y", 0.0492, 0.9139, 0.8258], ["O", 0.7589, 0.3768, 0.7324], ["O", 0.6267, 0.1909, 0.486], ["O", 0.7027, 0.5756, 0.9488], ["O", 0.1792, 0.102, 0.9725], ["O", 0.9624, 0.4817, 0.5183], ["Y", 0.0345, 0.5166, 0.6792], ["O", 0.2703, 0.7181, 0.8787], ["O", 0.151, 0.3915, 0.6874], ["Y", 0.0978, 0.0919, 0.908], ["Y", 0.4197, 0.0826, 0.7163], ["Y", 0.733, 0.0936, 0.5879], ["O", 0.8689, 0.9333, 0.8275], ["O", 0.2178, 0.8357, 0.5111], ["Y", 0.0711, 0.6021, 0.5559], ["Y", 0.5417, 0.9036, 0.8338], ["O", 0.411, 0.5447, 0.8219], ["O", 0.6604, 0.7038, 0.609], ["Y", 0.8983, 0.8883, 0.924], ["O", 0.3889, 0.9437, 0.5903], ["Y", 0.5496, 0.3553, 0.7308], ["Y", 0.5506, 0.5846, 0.569], ["O", 0.296, 0.9591, 0.6954], ["Y", 0.3751, 0.5691, 0.8912], ["O", 0.452, 0.382, 0.8871], ["Y", 0.8551, 0.0121, 0.7639], ["O", 0.0932, 0.5805, 0.6226], ["Y", 0.1445, 0.1691, 0.5476], ["O", 0.5215, 0.0397, 0.6632], ["O", 0.0633, 0.8863, 0.8912], ["O", 0.3977, 0.7495, 0.7618], ["Y", 0.8342, 0.5387, 0.8997], ["O", 0.5617, 0.1784, 0.5805], ["O", 0.0943, 0.7711, 0.5734], ["Y", 0.9334, 0.3462, 0.5725], ["Y", 0.5732, 0.8486, 0.5173], ["O", 0.7165, 0.2038, 0.9001], ["Y", 0.5923, 0.0557, 0.9176], ["O", 0.7202, 0.4868, 0.5701], ["Y", 0.1377, 0.3985, 0.9155], ["O", 0.5878, 0.5368, 0.5038], ["Y", 0.797, 0.0802, 0.8579], ["Y", 0.0495, 0.7115, 0.7549], ["Y", 0.244, 0.2919, 0.7318], ["O", 0.2608, 0.1198, 0.755], ["O", 0.9061, 0.8267, 0.7538], ["O", 0.4875, 0.0024, 0.5042], ["O", 0.5286, 0.2305, 0.9472], ["O", 0.4131, 0.1986, 0.8287], ["O", 0.0341, 0.2678, 0.9478], ["O", 0.6153, 0.0554, 0.8489], ["O", 0.6928, 0.7227, 0.7119], ["O", 0.5498, 0.6136, 0.8782], ["O", 0.7858, 0.171, 0.6455], ["Y", 0.4218, 0.0941, 0.5549], ["O", 0.7618, 0.3808, 0.4938], ["Y", 0.9733, 0.0664, 0.6399], ["O", 0.0215, 0.0704, 0.7765], ["O", 0.884, 0.6552, 0.5624], ["O", 0.1535, 0.0569, 0.8436], ["O", 0.4585, 0.5869, 0.6219], ["O", 0.4872, 0.397, 0.5689], ["O", 0.0175, 0.7199, 0.8251], ["Y", 0.3114, 0.7786, 0.6986], ["O", 0.1341, 0.3519, 0.5613], ["O", 0.113, 0.6316, 0.488], ["O", 0.197, 0.5653, 0.9435], ["Y", 0.4545, 0.287, 0.6277], ["O", 0.4705, 0.7398, 0.5471], ["O", 0.4483, 0.7146, 0.9434], ["O", 0.1813, 0.334, 0.7956], ["O", 0.0128, 0.5263, 0.8864], ["O", 0.1354, 0.1411, 0.674], ["O", 0.6466, 0.9302, 0.5677], ["O", 0.0593, 0.0712, 0.5025], ["O", 0.3644, 0.603, 0.6933], ["O", 0.8927, 0.9749, 0.5845], ["O", 0.766, 0.5764, 0.7989], ["Y", 0.1323, 0.015, 0.7241], ["O", 0.1944, 0.6068, 0.7815], ["Y", 0.0925, 0.4924, 0.8202], ["O", 0.6011, 0.3508, 0.7981], ["O", 0.5412, 0.8768, 0.8991], ["Y", 0.5443, 0.8898, 0.6273], ["Y", 0.1716, 0.2825, 0.6335], ["Y", 0.3665, 0.8739, 0.9093], ["Y", 0.6392, 0.3274, 0.5413], ["Y", 0.0614, 0.21, 0.8197], ["O", 0.9505, 0.051, 0.9419], ["O", 0.5593, 0.5416, 0.7414], ["Y", 0.7627, 0.3485, 0.6665], ["O", 0.6431, 0.7856, 0.804], ["O", 0.7745, 0.1655, 0.7978], ["O", 0.7154, 0.5263, 0.6691], ["O", 0.1366, 0.0143, 0.5813], ["O", 0.7893, 0.247, 0.564], ["Y", 0.0466, 0.9143, 0.5398], ["O", 0.5774, 0.1749, 0.7334], ["O", 0.6652, 0.0859, 0.9814], ["Y", 0.3168, 0.0584, 0.8155], ["O", 0.0852, 0.9325, 0.6622], ["O", 0.2993, 0.1678, 0.6017], ["Y", 0.6828, 0.0759, 0.6878], ["Y", 0.3468, 0.3649, 0.8268], ["O", 0.3332, 0.8865, 0.9764], ["O", 0.6983, 0.9499, 0.7341], ["O", 0.3032, 0.2144, 0.518], ["O", 0.8895, 0.021, 0.699], ["O", 0.2665, 0.7712, 0.6323], ["Y", 0.0984, 0.6879, 0.9025], ["O", 0.3804, 0.3823, 0.758], ["O", 0.492, 0.797, 0.6818], ["Y", 0.3628, 0.236, 0.9181], ["O", 0.2008, 0.2463, 0.8863], ["Y", 0.6274, 0.3545, 0.9101], ["O", 0.8892, 0.7474, 0.6419], ["Y", 0.8659, 0.2072, 0.9388], ["Y", 0.7852, 0.5562, 0.5143], ["Y", 0.2791, 0.7549, 0.8113], ["O", 0.9539, 0.17, 0.8731], ["Y", 0.7912, 0.3509, 0.7999], ["O", 0.9633, 0.3654, 0.8136], ["Y", 0.8067, 0.5889, 0.6179], ["O", 0.3619, 0.8956, 0.8412], ["O", 0.2275, 0.472, 0.8632], ["Y", 0.7923, 0.822, 0.5839], ["O", 0.2655, 0.5868, 0.5639], ["O", 0.7178, 0.9327, 0.6441], ["Y", 0.0764, 0.7664, 0.6388], ["O", 0.9162, 0.8948, 0.4875], ["O", 0.1651, 0.8605, 0.774], ["O", 0.9424, 0.5786, 0.7299], ["O", 0.7321, 0.7553, 0.513], ["O", 0.3724, 0.2416, 0.6883]]}, "structure_after_r2scan": {"lattice_angstrom": [[12.272, 0.0, 0.0], [0.0, 12.272, 0.0], [0.0, 0.0, 33.339]], "sites_fractional": [["Ga", 0.9828, 0.0017, 0.4584], ["Ga", 0.3076, 0.2711, 0.4653], ["Ga", 0.0224, 0.5123, 0.4664], ["Ga", 0.1959, 0.7397, 0.4673], ["Ga", 0.5476, 0.0642, 0.4604], ["Ga", 0.7251, 0.267, 0.4557], ["Ga", 0.486, 0.4907, 0.4633], ["Ga", 0.7998, 0.7958, 0.4661], ["Sb", 0.1372, 0.3712, 0.4222], ["Sb", 0.3874, 0.1309, 0.4133], ["Sb", 0.1167, 0.8802, 0.4137], ["Sb", 0.3664, 0.6392, 0.4235], ["Sb", 0.6099, 0.3881, 0.4083], ["Sb", 0.8695, 0.1414, 0.4163], ["Sb", 0.6425, 0.8918, 0.4193], ["Sb", 0.8789, 0.6276, 0.4191], ["Ga", 0.0071, 0.2569, 0.3708], ["Ga", 0.2513, 0.9999, 0.3692], ["Ga", 0.9996, 0.7503, 0.3681], ["Ga", 0.2538, 0.5047, 0.3727], ["Ga", 0.5005, 0.2526, 0.3647], ["Ga", 0.758, 0.0089, 0.368], ["Ga", 0.5004, 0.7536, 0.3732], ["Ga", 0.7525, 0.5062, 0.3686], ["Sb", 0.125, 0.125, 0.3221], ["Sb", 0.375, 0.375, 0.3221], ["Sb", 0.125, 0.625, 0.3221], ["Sb", 0.375, 0.875, 0.3221], ["Sb", 0.625, 0.125, 0.3221], ["Sb", 0.875, 0.375, 0.3221], ["Sb", 0.625, 0.625, 0.3221], ["Sb", 0.875, 0.875, 0.3221], ["Ga", 0.0, 0.0, 0.2761], ["Ga", 0.25, 0.25, 0.2761], ["Ga", 0.0, 0.5, 0.2761], ["Ga", 0.25, 0.75, 0.2761], ["Ga", 0.5, 0.0, 0.2761], ["Ga", 0.75, 0.25, 0.2761], ["Ga", 0.5, 0.5, 0.2761], ["Ga", 0.75, 0.75, 0.2761], ["Sb", 0.125, 0.375, 0.2301], ["Sb", 0.375, 0.125, 0.2301], ["Sb", 0.125, 0.875, 0.2301], ["Sb", 0.375, 0.625, 0.2301], ["Sb", 0.625, 0.375, 0.2301], ["Sb", 0.875, 0.125, 0.2301], ["Sb", 0.625, 0.875, 0.2301], ["Sb", 0.875, 0.625, 0.2301], ["Ga", 0.0, 0.25, 0.1841], ["Ga", 0.25, 0.0, 0.1841], ["Ga", 0.0, 0.75, 0.1841], ["Ga", 0.25, 0.5, 0.1841], ["Ga", 0.5, 0.25, 0.1841], ["Ga", 0.75, 0.0, 0.1841], ["Ga", 0.5, 0.75, 0.1841], ["Ga", 0.75, 0.5, 0.1841], ["Sb", 0.125, 0.125, 0.138], ["Sb", 0.375, 0.375, 0.138], ["Sb", 0.125, 0.625, 0.138], ["Sb", 0.375, 0.875, 0.138], ["Sb", 0.625, 0.125, 0.138], ["Sb", 0.875, 0.375, 0.138], ["Sb", 0.625, 0.625, 0.138], ["Sb", 0.875, 0.875, 0.138], ["Ga", 0.002, 0.9989, 0.0926], ["Ga", 0.2565, 0.2493, 0.0898], ["Ga", 0.0079, 0.4881, 0.0898], ["Ga", 0.2421, 0.7513, 0.0904], ["Ga", 0.5034, 0.9932, 0.0923], ["Ga", 0.757, 0.2497, 0.0909], ["Ga", 0.5006, 0.4979, 0.0892], ["Ga", 0.7485, 0.7401, 0.0897], ["Sb", 0.1236, 0.3538, 0.04], ["Sb", 0.3911, 0.1224, 0.0445], ["Sb", 0.114, 0.874, 0.0432], ["Sb", 0.3557, 0.6118, 0.0431], ["Sb", 0.6309, 0.3668, 0.0409], ["Sb", 0.8843, 0.1235, 0.0452], ["Sb", 0.6024, 0.8514, 0.0445], ["Sb", 0.8696, 0.6013, 0.0438], ["Ga", 0.0591, 0.1746, 0.9872], ["Ga", 0.2584, 0.9981, 0.0023], ["Ga", 0.9497, 0.7639, 0.0035], ["Ga", 0.2424, 0.4834, 0.9909], ["Ga", 0.5645, 0.1917, 0.9996], ["Ga", 0.7485, 0.9812, 0.0135], ["Ga", 0.4255, 0.769, 0.997], ["Ga", 0.7568, 0.4743, 0.9878], ["O", 0.7573, 0.6753, 0.8738], ["O", 0.1278, 0.6765, 0.6963], ["O", 0.8991, 0.4169, 0.632], ["Y", 0.3023, 0.3985, 0.5491], ["O", 0.3001, 0.3804, 0.617], ["O", 0.8415, 0.8722, 0.9908], ["O", 0.7847, 0.3764, 0.944], ["Y", 0.2937, 0.7611, 0.564], ["O", 0.5751, 0.3298, 0.6654], ["Y", 0.621, 0.6986, 0.9215], ["O", 0.0144, 0.1987, 0.6004], ["O", 0.3781, 0.3962, 0.4846], ["O", 0.7804, 0.0062, 0.914], ["Y", 0.758, 0.5522, 0.7306], ["Y", 0.6046, 0.5598, 0.8258], ["Y", 0.562, 0.8074, 0.7421], ["O", 0.7214, 0.4324, 0.8587], ["O", 0.985, 0.7414, 0.9498], ["Y", 0.81, 0.8266, 0.6901], ["O", 0.4756, 0.977, 0.7753], ["O", 0.2902, 0.3756, 0.955], ["Y", 0.5738, 0.1444, 0.7964], ["Y", 0.3755, 0.5492, 0.757], ["Y", 0.546, 0.6063, 0.6732], ["Y", 0.2808, 0.553, 0.6333], ["Y", 0.2429, 0.9872, 0.6299], ["O", 0.4095, 0.0451, 0.9148], ["Y", 0.8184, 0.7347, 0.8156], ["Y", 0.0419, 0.9073, 0.8252], ["O", 0.7475, 0.3651, 0.7304], ["O", 0.6235, 0.1796, 0.4848], ["O", 0.7305, 0.5849, 0.9518], ["O", 0.1956, 0.1059, 0.9674], ["O", 0.9577, 0.4728, 0.5163], ["Y", 0.0268, 0.4999, 0.6779], ["O", 0.2667, 0.7032, 0.881], ["O", 0.1401, 0.3721, 0.6873], ["Y", 0.1087, 0.0903, 0.9033], ["Y", 0.4117, 0.0694, 0.7125], ["Y", 0.7234, 0.0809, 0.5863], ["O", 0.8571, 0.9194, 0.8243], ["O", 0.2115, 0.8284, 0.5111], ["Y", 0.0658, 0.5889, 0.5546], ["Y", 0.5401, 0.8859, 0.8334], ["O", 0.4135, 0.5469, 0.8238], ["O", 0.6534, 0.6903, 0.6074], ["Y", 0.9186, 0.9116, 0.9329], ["O", 0.3792, 0.9295, 0.5882], ["Y", 0.549, 0.3443, 0.7322], ["Y", 0.5441, 0.572, 0.5679], ["O", 0.2881, 0.9421, 0.6937], ["Y", 0.3672, 0.5463, 0.8914], ["O", 0.4363, 0.3552, 0.8855], ["Y", 0.8482, 0.998, 0.7603], ["O", 0.0876, 0.5654, 0.6221], ["Y", 0.1394, 0.1564, 0.5474], ["O", 0.512, 0.0207, 0.6607], ["O", 0.0612, 0.904, 0.8914], ["O", 0.3881, 0.735, 0.7608], ["Y", 0.8308, 0.5232, 0.8977], ["O", 0.5531, 0.1663, 0.5791], ["O", 0.0894, 0.7573, 0.5726], ["Y", 0.9279, 0.3325, 0.571], ["Y", 0.5655, 0.8364, 0.5156], ["O", 0.7068, 0.2035, 0.8916], ["Y", 0.5961, 0.0552, 0.9165], ["O", 0.7133, 0.4742, 0.5689], ["Y", 0.1364, 0.3896, 0.9166], ["O", 0.5829, 0.527, 0.503], ["Y", 0.7954, 0.0715, 0.853], ["Y", 0.046, 0.6984, 0.7546], ["Y", 0.2413, 0.2802, 0.7312], ["O", 0.2538, 0.1053, 0.7509], ["O", 0.9036, 0.8143, 0.7508], ["O", 0.4831, 0.9912, 0.5026], ["O", 0.5326, 0.2282, 0.9467], ["O", 0.4068, 0.1735, 0.8201], ["O", 0.0217, 0.2713, 0.9446], ["O", 0.6182, 0.0359, 0.847], ["O", 0.6865, 0.7093, 0.7112], ["O", 0.5475, 0.5671, 0.8895], ["O", 0.7678, 0.1585, 0.6441], ["Y", 0.4143, 0.0808, 0.553], ["O", 0.7576, 0.369, 0.4939], ["Y", 0.9706, 0.0483, 0.6364], ["O", 0.0145, 0.0539, 0.7739], ["O", 0.8766, 0.6426, 0.561], ["O", 0.1534, 0.0549, 0.8388], ["O", 0.4514, 0.5736, 0.621], ["O", 0.4808, 0.3852, 0.5679], ["O", 0.003, 0.7181, 0.8245], ["Y", 0.3044, 0.7613, 0.6976], ["O", 0.1268, 0.3386, 0.5594], ["O", 0.1079, 0.6261, 0.4875], ["O", 0.1825, 0.5576, 0.9462], ["Y", 0.4487, 0.2759, 0.6258], ["O", 0.4649, 0.7287, 0.5474], ["O", 0.4507, 0.7137, 0.9462], ["O", 0.1747, 0.3177, 0.795], ["O", 0.012, 0.5193, 0.886], ["O", 0.1263, 0.1208, 0.6709], ["O", 0.6375, 0.9173, 0.5664], ["O", 0.054, 0.0574, 0.5029], ["O", 0.3568, 0.5846, 0.6933], ["O", 0.8832, 0.9596, 0.583], ["O", 0.768, 0.5615, 0.7951], ["Y", 0.1257, 0.9993, 0.721], ["O", 0.1863, 0.5942, 0.7833], ["Y", 0.0892, 0.475, 0.8204], ["O", 0.5961, 0.3263, 0.7971], ["O", 0.5551, 0.8642, 0.899], ["Y", 0.5358, 0.8699, 0.6247], ["Y", 0.1669, 0.2652, 0.6334], ["Y", 0.3763, 0.8645, 0.9118], ["Y", 0.6332, 0.3155, 0.5398], ["Y", 0.0501, 0.1956, 0.8143], ["O", 0.9804, 0.0678, 0.9544], ["O", 0.554, 0.5304, 0.7401], ["Y", 0.7507, 0.3353, 0.6641], ["O", 0.6227, 0.7489, 0.8045], ["O", 0.7736, 0.1533, 0.7938], ["O", 0.7084, 0.5138, 0.667], ["O", 0.1189, 0.0012, 0.5833], ["O", 0.7825, 0.2343, 0.5635], ["Y", 0.0375, 0.901, 0.5393], ["O", 0.5674, 0.1591, 0.7303], ["O", 0.663, 0.0821, 0.9817], ["Y", 0.3116, 0.033, 0.8091], ["O", 0.0758, 0.9134, 0.6622], ["O", 0.2874, 0.1509, 0.5983], ["Y", 0.6742, 0.0565, 0.6858], ["Y", 0.3439, 0.3388, 0.8276], ["O", 0.3334, 0.8824, 0.9777], ["O", 0.6907, 0.9331, 0.7342], ["O", 0.2974, 0.2052, 0.5166], ["O", 0.8772, 0.007, 0.6954], ["O", 0.2603, 0.7555, 0.6313], ["Y", 0.0977, 0.6742, 0.9065], ["O", 0.3768, 0.3687, 0.7582], ["O", 0.4849, 0.7794, 0.6808], ["Y", 0.3569, 0.2224, 0.9269], ["O", 0.2093, 0.2382, 0.8887], ["Y", 0.6131, 0.35, 0.9031], ["O", 0.883, 0.7309, 0.6406], ["Y", 0.856, 0.1982, 0.933], ["Y", 0.7794, 0.5451, 0.5131], ["Y", 0.2769, 0.7374, 0.8132], ["O", 0.9538, 0.1493, 0.8719], ["Y", 0.7793, 0.3456, 0.7994], ["O", 0.9553, 0.3517, 0.8137], ["Y", 0.8001, 0.5749, 0.6161], ["O", 0.3632, 0.8804, 0.8432], ["O", 0.2248, 0.4569, 0.8624], ["Y", 0.7832, 0.8076, 0.5822], ["O", 0.2586, 0.5731, 0.5628], ["O", 0.7077, 0.9142, 0.6427], ["Y", 0.0698, 0.7496, 0.6379], ["O", 0.9102, 0.8848, 0.4861], ["O", 0.1638, 0.8491, 0.7775], ["O", 0.9384, 0.5672, 0.7282], ["O", 0.7254, 0.746, 0.5119], ["O", 0.3549, 0.2232, 0.6834]]}, "definitions": "The barrier for holes is the channel's valence edge less the insulator's, and that for electrons is the insulator's conduction edge less the channel's. By our own rule, the glass's valence edge passes over one filled level for every 20 anions, which in oxides usually puts it 0.2 to 0.7 eV under the highest, and with nitrogen can put it further. Its conduction edge passes over up to as many empty levels that are spread over fewer than ten atoms.", "run_times": ["r²SCAN and HSE06 on the channel's crystal in our DFT code (8 atoms): 64 s on 16 vCPUs (AMD EPYC).", "melt, quench and vibrations of the glass with PET-MAD, 6 runs (100 atoms): 794 to 1,457 s each on 4 vCPUs (AMD EPYC, Intel Xeon).", "r²SCAN relaxation of the glass in our DFT code, 6 runs (100 atoms): 71 to 793 s each on 16 vCPUs (AMD EPYC, Intel Xeon).", "levels of the glass in our DFT code, once with HSE06 and twice with dielectric-dependent PBE0, 6 runs (100 atoms): 268 to 374 s each on 16 vCPUs (AMD EPYC, Intel Xeon).", "melt and quench of the insulator on the channel with PET-MAD, 10 runs (250 atoms): 678 to 2,025 s each on 16 vCPUs (AMD EPYC, Intel Xeon).", "r²SCAN relaxation of the stack in our DFT code, 10 runs (250 atoms): 273 to 934 s each on 16 vCPUs (AMD EPYC, Intel Xeon)."]}